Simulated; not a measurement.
{"formula": "MgZnIn14", "space_group": "P4/mmm", "property": "relaxed structure and formation energy", "method": {"name": "r²SCAN", "program": "dft", "known_error": "On alloys and other crystals with few anions or none in our tests, it missed measured formation enthalpies by 0.05 eV per atom and volumes by 1.5% on average. Its competing phases and elements may have used any of our builds. Put on one zero, their energies agreed within 0.13 meV per atom in nine of ten, but about one magnetic run in fifty ended in another state."}, "notes": ["The hull is built from a list of measured and predicted phases of these elements, in the same method. Most of those were relaxed by a learned potential and then loosely by DFT, which in a few left the potential's cell as it was.", "The states at the Fermi level are averaged over about 0.1 eV.", "A label such as In1 counts that element's sites, in the structure's order.", "The formation energy is relative to hcp Mg, hcp Zn and tetragonal In.", "Our list of phases has no other structure of this formula, so none was compared."], "values": {"formation_energy_eV_per_atom": 0.009, "energy_above_hull_meV_per_atom": 51, "cohesive_energy_eV_per_atom": 2.29, "band_gap_eV": 0.0, "states_at_fermi_level_per_eV_per_atom": 0.36, "unenhanced_sommerfeld_coefficient_mJ_per_K2_per_mol_of_atoms": 0.85, "density_g_per_cm3": 7.02, "volume_Å3_per_atom": 25.08, "magnetic_order": "none", "dimensions_of_bonding": 3, "is_polar": false, "nearest_neighbours_Å": {"Zn–In": 3.2, "In–In": 3.22, "Mg–In": 3.24}, "neighbours": {"Mg": "12 In (8 at 3.24 and 4 at 3.28 Å) [cuboctahedron]", "Zn": "12 In (8 at 3.20 and 4 at 3.28 Å) [cuboctahedron]", "In1 and In3": "12 In at 3.28 to 3.38 Å [cuboctahedron]", "In2": "12 In (4 at 3.28 and 8 at 3.34 Å) [cuboctahedron]", "In4": "8 In at 3.22 Å, 2 Mg at 3.28 Å and 2 Zn at 3.28 Å [cuboctahedron]", "In5": "1 Zn at 3.20 Å, 10 In at 3.22 to 3.38 Å and 1 Mg at 3.24 Å [cuboctahedron]"}, "lowest_mixture_of_other_formulas": [{"formula": "In", "space_group": "Cmce", "share_of_atoms": 0.797, "formation_energy_eV_per_atom": -0.019, "lies_below_the_elements_reference": true, "structure_is_by_analogy": true}, {"formula": "Mg2In5", "space_group": "P4/mbm", "share_of_atoms": 0.109, "formation_energy_eV_per_atom": -0.096, "structure_is_by_analogy": true}, {"formula": "MgZn2", "space_group": "P6_3/mmc", "share_of_atoms": 0.094, "formation_energy_eV_per_atom": -0.165, "structure_is_from": "the Materials Project"}], "energy_above_that_mixture_meV_per_atom": 51}, "structure": {"cell": {"a": 6.551, "c": 9.352}, "sites": [["Mg", "1a", 0, 0, 0], ["Zn", "1c", 0.5, 0.5, 0], ["In", "1b", 0, 0, 0.5], ["In", "1d", 0.5, 0.5, 0.5], ["In", "2e", 0, 0.5, 0.5], ["In", "2f", 0, 0.5, 0], ["In", "8r", 0.2531, 0.2531, 0.239]], "relaxed_in": "r²SCAN", "before_relaxation": {"source": "a calculated one from the Alexandria database", "space_group": "Cmmm", "cell": {"a": 9.659, "b": 10.192, "c": 8.456}, "sites": [["Mg", "2a", 0, 0, 0], ["Zn", "2b", 0.5, 0, 0], ["In", "2c", 0.5, 0, 0.5], ["In", "2d", 0, 0, 0.5], ["In", "4e", 0.25, 0.25, 0], ["In", "4f", 0.25, 0.25, 0.5], ["In", "8n", 0, 0.2505, 0.2439], ["In", "8o", 0.2579, 0, 0.236]]}}, "notes_on_the_results": {"notes": ["DFT reaches this structure both by itself and after a learned potential has taken the relaxation's first steps. No distortion of lower symmetry was looked for, except any that an order of spins or orbitals brings, so the crystal may be unstable against one.", "The crystal's relaxation began in space group Cmmm with 16 atoms in the primitive cell, and ended within 0.03 Å of the higher symmetry of space group P4/mmm.", "No moments survive from a start with parallel spins."]}, "run_times": {"relaxation_and_ground_state": ["The learned potential PET-MAD, first guess at the structure, which DFT may not use (16 atoms): 12 s on 4 vCPUs (AMD EPYC).", "r²SCAN single point, 4 runs (16 atoms): from 21 s (96 k-points, light settings) to 49 s (32 k-points, spin-polarised) on 4 vCPUs (Intel Xeon), summing to 2.4 min.", "r²SCAN single point, 3 runs (16 atoms): from 13 s (96 k-points, spin-polarised, light settings) to 35 s (576 k-points) on 16 vCPUs (Intel Xeon), summing to 61 s.", "r²SCAN relaxation, 6 runs (16 atoms): from 9 s (45 k-points, 4 steps) to 4.0 min (576 k-points, 10 steps) on 16 vCPUs, summing to 6.1 min.", "r²SCAN single point with band energies (16 atoms, 108 k-points, bands at 109 k-points): 32 s on 16 vCPUs (Intel Xeon).", "Together these used 2.2 vCPU-hours."]}}